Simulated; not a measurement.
{"formula": "Mn2Ni5Al", "space_group": "Fmmm", "property": "Bader charges", "method": {"name": "r²SCAN, with Bader's analysis of the density", "program": "our DFT code", "known_error": "In our tests on over 100 crystals, our DFT code's and VASP's mean charges of an element differed by 0.01 e in the median, and by about 0.3 e at most, in perchlorates, where our DFT code's match a calculation with all the electrons."}, "notes": ["Sites are numbered by element in the order of the structure's list, and are given only where an element's atoms differ by 0.05 e or more.", "A Bader charge is not an oxidation state: in a salt it's usually smaller, and in an alloy it also counts how the atoms share the space.", "Our own script averages the atoms' charges, and gives any maximum of the density on a bond between two like atoms of a non-metal or metalloid to those atoms.", "Electrons between the atoms, as in an electride, count as an atom's unless the density has a maximum there.", "The remaining notes are on the crystal's structure and ground state.", "r²SCAN can give a metal moments that are too large, or that the real one lacks, and can choose the wrong order."], "caution": "The crystal's structure or ground state is in some doubt; see the notes after the results.", "values": {"mean_charges_e": {"Mn": 0.55, "Ni": -0.59, "Al": 1.85}, "charges_of_unlike_sites_e": {"Ni1": -0.32, "Ni2": -0.66}, "mean_basin_volumes_Å3": {"Mn": 10.7, "Ni": 12.9, "Al": 5.9}}, "structure": {"cell": {"a": 5.151, "b": 6.819, "c": 10.448}, "sites": [["Mn", "8i", 0, 0, 0.243], ["Ni", "4a", 0, 0, 0], ["Ni", "16j", 0.25, 0.25, 0.1229], ["Al", "4b", 0, 0, 0.5]], "relaxed_in": "r²SCAN", "starting_structure": "a calculated one from the Alexandria database"}, "ground_state": {"method": "r²SCAN", "program": "our DFT code", "energy_above_hull_meV_per_atom": 50, "magnetic_order": "antiferromagnetic"}, "notes_on_the_results": {"notes": ["The remaining notes are on the crystal's structure and ground state.", "The crystal's relaxation began in space group I4/mmm with 8 atoms in the primitive cell, and didn't keep that symmetry.", "Against the structure on which the magnetic orders were first compared, the lowest one's relaxation strains the crystal by up to 16.0%."]}, "run_times": {"this_property": ["Our DFT code, r²SCAN single point with Bader charges (16 atoms, 480 k-points, spin-polarised): 35 s on 16 vCPUs (AMD EPYC)."]}}